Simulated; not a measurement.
{"series": "Zr(N(CH3)2)3(Cp)* → Zr(N(CH3)2)2(Cp)* + N(CH3)2* (Cp is cyclopentadienyl, C5H5), on the clean faces of conductors", "what_changes": "the face", "about": "These values are gathered from the members' own records, and the series may have further members that aren't given here. A pair of members is compared in the methods that have both. The methods disagree on it if two put it in opposite orders, each by more than any stated margin, and it's otherwise too close to tell if one is within that margin. Signs are counted likewise. A percentage is null where the mean size is within the margin. Agreement between methods doesn't show that they're right.", "quantities": [{"quantity": "the reaction's energy, in eV", "methods_and_checks": ["Plane-wave PAW DFT. rev-vdW-DF2 made the structures and vibrations, from starts that learned potentials proposed, and r²SCAN+rVV10, optB88-vdW and RPBE are single points on those structures. optB88-vdW is close kin to rev-vdW-DF2, so their agreement shows little, and RPBE has no dispersion, so it binds large fragments too weakly. A star marks what is adsorbed. Each fragment is alone in its cell on a clean face, where a film that grows is crowded and rough. Energies are electronic, with no zero-point energy unless they say so. Against 9 binding energies of H, O and small molecules on Ru, Rh and Ir, derived from measurements, the mean absolute error was 0.33 eV (29% of the mean size) in rev-vdW-DF2, 0.49 (43%) in r²SCAN+rVV10, 0.33 (29%) in optB88-vdW and 0.29 (25%) in RPBE. In rev-vdW-DF2, all of them were too strong. RPBE's error is mostly that of NH₃ and two alkanes, which it binds too weakly or not at all. In rev-vdW-DF2, 7 differences between them of over 0.2 eV (0.61 on average) were 25% off, and 100% had the right sign. So rev-vdW-DF2 missed our pass mark (0.2 eV and 25%, with differences under 50% off and 85% right in sign). Trends between faces are barely tested. No measured case had a halogen, a precursor or a large ligand, or was on Mo or a compound. In all 26 whole reactions that were checked against tabulated enthalpies (of metal halides, carbonyls and RuO₄), all four methods put the way from the gaseous precursor to the film too far uphill, by a mean 1.6 to 1.9 eV a molecule (47% to 57% of the mean size). Their spread doesn't show this error, and how it's shared among the steps is unknown."], "members": [{"member": "D0₂₃-ZrAl₃(110)", "note": "Zr(N(CH3)2)3(Cp)* is taken as it lands from the gas, with no full bond from its Zr to the slab. A form with one may be much lower, and may be the one in which it lands on another face.", "rev-vdW-DF2": -2.13, "r²SCAN+rVV10": -2.2, "optB88-vdW": -2.02, "RPBE": -1.95}, {"member": "ZrSi₂(021)", "note": "Zr(N(CH3)2)3(Cp)* is taken as it lands from the gas, with no full bond from its Zr to the slab. A form with one may be much lower, and may be the one in which it lands on another face.", "rev-vdW-DF2": -2.08, "r²SCAN+rVV10": -2.11, "optB88-vdW": -1.91, "RPBE": -0.93}], "agreement": {"margin": 0.05, "all methods but RPBE": {"on_each_member's_sign": {"agree": 2, "disagree": 0}, "on_each_pair's_order": {"agree": 0, "disagree": 0, "too_close_to_tell": 1}}, "all methods": {"on_each_member's_sign": {"agree": 2, "disagree": 0}, "on_each_pair's_order": {"agree": 0, "disagree": 0, "too_close_to_tell": 1}}, "r²SCAN+rVV10 against rev-vdW-DF2": {"on_each_member's_sign": {"agree": 2, "disagree": 0}, "on_each_pair's_order": {"agree": 0, "disagree": 0, "too_close_to_tell": 1}, "mean_difference": -0.05, "mean_absolute_difference_as_percent_of_the_mean_size": 2.4, "mean_absolute_difference_in_changes_between_members_as_percent_of_their_mean_size": null}, "optB88-vdW against rev-vdW-DF2": {"on_each_member's_sign": {"agree": 2, "disagree": 0}, "on_each_pair's_order": {"agree": 0, "disagree": 0, "too_close_to_tell": 1}, "mean_difference": 0.14, "mean_absolute_difference_as_percent_of_the_mean_size": 6.7, "mean_absolute_difference_in_changes_between_members_as_percent_of_their_mean_size": null}, "RPBE against rev-vdW-DF2": {"on_each_member's_sign": {"agree": 2, "disagree": 0}, "on_each_pair's_order": {"agree": 0, "disagree": 0, "too_close_to_tell": 1}, "mean_difference": 0.665, "mean_absolute_difference_as_percent_of_the_mean_size": 31.6, "mean_absolute_difference_in_changes_between_members_as_percent_of_their_mean_size": null}}}, {"quantity": "the barrier, as the rise from the reactants to the highest of them, the top and the products, in eV", "methods_and_checks": ["Plane-wave PAW DFT. rev-vdW-DF2 made the structures and vibrations, from starts that learned potentials proposed, and r²SCAN+rVV10, optB88-vdW and RPBE are single points on those structures. optB88-vdW is close kin to rev-vdW-DF2, so their agreement shows little, and RPBE has no dispersion, so it binds large fragments too weakly. A star marks what is adsorbed. Each fragment is alone in its cell on a clean face, where a film that grows is crowded and rough. Energies are electronic, with no zero-point energy unless they say so. Against 15 barriers of small molecules on Ru, Rh, Ir and NiAl, derived from measurements (three are those of functionals that match molecular beams, one of them RPBE), the mean absolute error was 0.41 eV (46% of the mean size) in rev-vdW-DF2, 0.50 (55%) in r²SCAN+rVV10, 0.35 (39%) in optB88-vdW and 0.16 (18%) in RPBE. On average rev-vdW-DF2 put the 7 from the gas 0.56 eV (77%) too low, the 5 splittings on the surface 0.29 eV (31%) too low and the 3 recombinations 0.28 eV (22%) too high. In rev-vdW-DF2, 29 differences between them of over 0.2 eV (0.87 on average) were 58% off, and 86% had the right sign. So rev-vdW-DF2 missed our pass mark (0.2 eV and 25%, with differences under 50% off and 85% right in sign). RPBE met it. Trends between faces are barely tested. No measured case had a halogen, a precursor or a large ligand, or was on Mo or a silicide. In all 26 whole reactions that were checked against tabulated enthalpies (of metal halides, carbonyls and RuO₄), all four methods put the way from the gaseous precursor to the film too far uphill, by a mean 1.6 to 1.9 eV a molecule (47% to 57% of the mean size). Their spread doesn't show this error, and how it's shared among the steps is unknown."], "members": [{"member": "D0₂₃-ZrAl₃(110)", "note": "Zr(N(CH3)2)3(Cp)* is taken as it lands from the gas, with no full bond from its Zr to the slab. A form with one may be much lower, and may be the one in which it lands on another face.", "rev-vdW-DF2": 0.16, "r²SCAN+rVV10": 0.2, "optB88-vdW": 0.19, "RPBE": 0.51}, {"member": "ZrSi₂(021)", "note": "Zr(N(CH3)2)3(Cp)* is taken as it lands from the gas, with no full bond from its Zr to the slab. A form with one may be much lower, and may be the one in which it lands on another face.", "rev-vdW-DF2": 0.38, "r²SCAN+rVV10": 0.39, "optB88-vdW": 0.39, "RPBE": 0.51}], "agreement": {"margin": 0.05, "all methods but RPBE": {"on_each_member's_sign": {"agree": 2, "disagree": 0}, "on_each_pair's_order": {"agree": 1, "disagree": 0}}, "all methods": {"on_each_member's_sign": {"agree": 2, "disagree": 0}, "on_each_pair's_order": {"agree": 0, "disagree": 0, "too_close_to_tell": 1}}, "r²SCAN+rVV10 against rev-vdW-DF2": {"on_each_member's_sign": {"agree": 2, "disagree": 0}, "on_each_pair's_order": {"agree": 1, "disagree": 0}, "mean_difference": 0.025, "mean_absolute_difference_as_percent_of_the_mean_size": 9.3, "mean_absolute_difference_in_changes_between_members_as_percent_of_their_mean_size": 13.6}, "optB88-vdW against rev-vdW-DF2": {"on_each_member's_sign": {"agree": 2, "disagree": 0}, "on_each_pair's_order": {"agree": 1, "disagree": 0}, "mean_difference": 0.02, "mean_absolute_difference_as_percent_of_the_mean_size": 7.4, "mean_absolute_difference_in_changes_between_members_as_percent_of_their_mean_size": 9.1}, "RPBE against rev-vdW-DF2": {"on_each_member's_sign": {"agree": 2, "disagree": 0}, "on_each_pair's_order": {"agree": 0, "disagree": 0, "too_close_to_tell": 1}, "mean_difference": 0.24, "mean_absolute_difference_as_percent_of_the_mean_size": 88.9, "mean_absolute_difference_in_changes_between_members_as_percent_of_their_mean_size": 100.0}}}]}